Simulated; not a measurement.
{"formula": "Ca3Fe2Mo2O12", "space_group": "P1", "property": "band gap", "method": {"name": "HSE06, without phonons or spin–orbit coupling", "program": "dft", "known_error": "In our tests on 44 magnetic insulators of 3d metals, HSE06 missed the measured gap, mostly an edge of absorption, by 0.7 eV on average, and was usually too wide."}, "notes": ["Whether the gap is direct is judged in the zone of the magnetic cell, which is twice as large as the crystal's primitive cell and folds its bands.", "Excitations within a partly filled d shell can absorb light far below this gap.", "The remaining notes are on the crystal's structure and ground state.", "r²SCAN+U can choose the wrong magnetic order, or give one to a crystal that really has none."], "structure": {"cell": {"a": 5.351, "b": 5.462, "c": 7.679, "alpha": 89.8, "beta": 89.77, "gamma": 89.8}, "sites": [["Ca", "1a", 0, 0, 0], ["Ca", "1a", 0.0155, 0.0912, 0.4982], ["Ca", "1a", 0.4937, 0.6022, 0.498], ["Fe", "1a", 0.004, 0.5546, 0.2536], ["Fe", "1a", 0.502, 0.0622, 0.7427], ["Mo", "1a", 0.0006, 0.5444, 0.7623], ["Mo", "1a", 0.5115, 0.0613, 0.2349], ["O", "1a", 0.0785, 0.5573, 0.9915], ["O", "1a", 0.2119, 0.8288, 0.7073], ["O", "1a", 0.2216, 0.8461, 0.2855], ["O", "1a", 0.2877, 0.341, 0.6923], ["O", "1a", 0.3052, 0.3264, 0.2998], ["O", "1a", 0.4289, 0.0713, 0.003], ["O", "1a", 0.5842, 0.0267, 0.4927], ["O", "1a", 0.7156, 0.7765, 0.2106], ["O", "1a", 0.7312, 0.7516, 0.7804], ["O", "1a", 0.8055, 0.2444, 0.2138], ["O", "1a", 0.823, 0.2443, 0.7802], ["O", "1a", 0.9215, 0.5286, 0.5011]], "relaxed_in": "r²SCAN+U (U = 2.5 eV on Fe and 2.7 eV on Mo)", "starting_structure": "a calculated one from the Alexandria database"}, "values": {"band_gap_eV": 2.98, "gap_type": "indirect", "least_direct_gap_eV": 3.06, "sizes_of_the_largest_moments_within_atomic_spheres_μB": {"Fe": 3.99, "O": 0.14}}, "ground_state": {"method": "r²SCAN+U", "program": "dft", "energy_above_hull_meV_per_atom": 101, "band_gap_eV": 2.14, "magnetic_order": "antiferromagnetic"}, "run_times": {"this_property": ["HSE06 single point with band energies (38 atoms, 16 k-points, bands at 1 k-point, spin-polarised): 1.9 min on 16 vCPUs (AMD EPYC)."]}}